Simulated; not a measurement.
{"material": "I4/mmm Ca₄Bi₂O(001) on Pnma GeSe(100)", "family": "junctions of semiconductors and insulators", "design": {"substrate": "GeSe", "film": "Ca4Bi2O", "fit": 1}, "method": "One abrupt interface between two stoichiometric slabs in vacuum, at 0 K, with the film strained to the substrate. Indices are on the axes of each space group's standard setting. Each crystal was relaxed beforehand in r²SCAN+rVV10 in VASP. The learned potential PET-MAD ranked its faces and endings, and with D3 chose the arrangement, and but for magnetic metals and some other magnets set the film's thinning and inner displacements and each slab's far face, which DFT holds as they are. r²SCAN+rVV10 in our DFT code (PAW, 480 eV, dipole correction) relaxed up to 6 Å on each side of the interface, and the same atoms of each slab alone, for up to three pairs of endings. The values are those of the pair with the highest work of separation less the cost of its two cuts, which is the potential's less what the bare slabs gain in DFT. Band edges are those of the unstrained bulk crystals in HSE06, plus any spin–orbit shift from r²SCAN in VASP, lined up by the atoms' potentials in each slab's middle, and followed to the interface along any field there.", "check_against_measurements": {"summary": "The valence offsets were compared with published measurements on 103 pairs, whatever face was measured, and the conduction offsets on 40, many of them derived from measured gaps. They were 0.91 and 0.93 eV off (root mean square). Half of the valence offsets were within 0.38 eV, but 19 missed by over 1 eV, and the worst by 3.9 eV. Sorted afterwards, those with a face that is said to be made neutral by a partly filled plane, or with a warning of a field, did no better than predicting no change, and those with a gap of over 6 eV were about 1.2 eV off. The work and the dipole are unchecked. About a fifth of the library was added after this comparison: most of its magnets, ordered alloys and semimetals, every crystal of over 24 atoms, and those with Pr, Nd or a noble gas.", "properties": {"valence offset": {"bar": "missed, with a mean error in a change of 0.92 eV, against a bar of 0.35 and 1.76 for predicting no change", "least_change_taken_as_resolved": "0.95 eV"}, "conduction offset": {"bar": "missed, with a mean error in a change of 0.70 eV, against a bar of 0.35 and 1.42 for predicting no change", "least_change_taken_as_resolved": "0.95 eV"}}}, "known_limit": "Our DFT code often warns that a k-mesh, which is shifted off Γ, lacks the crystal's symmetry. For 107 bulk crystals with that warning, the HSE06 gaps were within 0.1 eV of VASP's. Its effect on the slabs is untested.", "warnings": ["Nothing tests how far the two crystals would react in time, or whether this interface could be grown. Other faces, endings or oxygen contents can give very different values."], "caution": "Some of these results are doubtful; see the notes after them.", "substrate": {"formula": "GeSe", "space_group": "Pnma", "lattice_lengths_A": [10.904, 3.785, 4.571], "face": "(100)", "cells_in_the_ending": 1, "outer_planes_before_relaxing": "GeSe, GeSe at 2.6 Å", "on_the_relaxed_bare_face": "each element's outermost atom lies at a depth of 0.0 Å for Ge and 0.2 Å for Se", "hse06_gap_eV": 1.33, "r2scan_rvv10_gap_without_spin_orbit_coupling_eV": 1.04, "spin_orbit_coupling_included": true, "bare_ionisation_energy_eV": 4.96, "bare_electron_affinity_eV": 3.63}, "film": {"formula": "Ca4Bi2O", "space_group": "I4/mmm", "lattice_lengths_A": [4.722, 4.722, 16.466], "face": "(001)", "cells_in_the_ending": 1, "outer_planes_before_relaxing": "Ca, Bi at 0.4 Å, Ca₂O at 2.7 Å", "on_the_relaxed_bare_face": "each element's outermost atom lies at a depth of 0.0 Å for Ca, 0.2 Å for Bi and 2.5 Å for O", "note": "The lattice lengths are the unstrained crystal's, and the bare levels the strained film's.", "hse06_gap_eV": 0.92, "r2scan_rvv10_gap_without_spin_orbit_coupling_eV": 1.15, "spin_orbit_coupling_included": true, "bare_ionisation_energy_eV": 3.45, "bare_electron_affinity_eV": 2.52}, "fit": "4 cells of Ca₄Bi₂O(001) on 5 of GeSe(100), with [010] along [001], in 86.5 Å² and 184 atoms; the film is strained by +0.2% and −3.2% in the plane and +1.0% along its normal", "values": {"valence_offset_eV": 1.28, "conduction_offset_eV": 0.87, "work_of_separation_J_per_m2": 0.67, "shortest_distance_across_A": 3.0, "interface_dipole_eV": -0.23, "alignment": "staggered (type II), with the lower conduction edge in GeSe and the higher valence edge in Ca₄Bi₂O"}, "standard_errors": {}, "definitions": {"valence_offset_eV": "The film's valence edge less the substrate's.", "conduction_offset_eV": "The film's conduction edge less the substrate's.", "work_of_separation_J_per_m2": "The energy to part the interface into two relaxed slabs, with the film still strained.", "shortest_distance_across_A": "The shortest distance between an atom of the substrate and one of the film.", "interface_dipole_eV": "How far joining raises the film's levels against the substrate's, from where a common vacuum level puts them."}, "search": ["the learned potential PET-MAD, with D3's dispersion, relaxed 32 placings, and has a work of separation of 0.73 J/m² for this one", "GeSe ends, before relaxing and in one cell of its face, in GeSe, GeSe at 2.6 Å", "Ca₄Bi₂O ends, before relaxing and in one cell of its face, in Ca, Bi at 0.4 Å, Ca₂O at 2.7 Å"], "other_endings": [], "bonding": "shortest distance across 3.00 Å (Ca–Se, the film's atom first); contacts within 1.17 times their covalent radii and 0.7 Å of both atoms' shortest: Ca–Se 5.8 per nm² at 3.00–3.31 Å, Bi–Ge 2.3 per nm² at 3.05 Å, Ca–Ge 3.5 per nm² at 3.17–3.38 Å", "structure": {"cell_A": [[0.0, 4.571, 0.0], [-18.927, 0.0, 0.0], [0.0, 0.0, 64.0]], "symbols": "Ge Se Se Ge Ge Se Se Ge Ge Se Se Ge Ge Se Se Ge Ge Se Se Ge Ge Se Se Ge Ge Se Se Ge Ge Se Se Ge Ge Se Se Ge Ge Se Se Ge Ge Se Se Ge Ge Se Se Ge Ge Se Se Ge Ge Se Se Ge Ge Se Se Ge Ge Se Se Ge Ge Se Se Ge Ge Se Se Ge Ge Se Se Ge Ge Se Se Ge Ge Se Se Ge Ge Se Se Ge Ge Se Se Ge Ge Se Se Ge Ge Se Se Ge Ca Bi Ca Ca O Bi Ca Ca Bi Ca Ca O Bi Ca Ca Bi Ca Ca O Bi Ca Ca Bi Ca Ca O Bi Ca Ca Bi Ca Ca O Bi Ca Ca Bi Ca Ca O Bi Ca Ca Bi Ca Ca O Bi Ca Ca Bi Ca Ca O Bi Ca Ca Bi Ca Ca O Bi Ca Ca Bi Ca Ca O Bi Ca Ca Bi Ca Ca O Bi Ca Ca Bi Ca Ca O Bi Ca", "substrate_atoms": 100, "positions_from_the_learned_potential_A": [[-12.31, 2.82, 7.27], [-14.2, 4.54, 7.48], [-12.3, 2.26, 9.74], [-14.2, 0.55, 9.96], [-12.3, 4.04, 12.78], [-14.2, 2.34, 13.05], [-12.3, 0.05, 15.28], [-14.2, 1.75, 15.55], [-12.3, 2.82, 18.24], [-14.2, 4.52, 18.5], [-12.3, 2.23, 20.73], [-14.2, 0.53, 21.0], [-12.3, 4.04, 23.69], [-14.2, 2.34, 23.96], [-12.3, 0.05, 26.18], [-14.2, 1.75, 26.45], [-12.32, 2.89, 29.14], [-14.19, 0.03, 29.45], [-12.27, 2.25, 31.71], [-14.17, 0.53, 31.92], [-8.52, 2.82, 7.27], [-10.41, 4.54, 7.48], [-8.52, 2.26, 9.74], [-10.41, 0.55, 9.96], [-8.52, 4.04, 12.78], [-10.41, 2.34, 13.05], [-8.52, 0.05, 15.28], [-10.41, 1.75, 15.55], [-8.52, 2.82, 18.24], [-10.41, 4.52, 18.5], [-8.52, 2.23, 20.73], [-10.41, 0.53, 21.0], [-8.52, 4.04, 23.69], [-10.41, 2.34, 23.96], [-8.52, 0.05, 26.18], [-10.41, 1.75, 26.45], [-8.47, 2.89, 29.14], [-10.4, 0.01, 29.42], [-8.52, 2.26, 31.71], [-10.4, 0.54, 31.84], [-4.74, 2.82, 7.27], [-6.63, 4.54, 7.48], [-4.73, 2.26, 9.74], [-6.63, 0.55, 9.96], [-4.73, 4.04, 12.78], [-6.62, 2.34, 13.05], [-4.73, 0.05, 15.28], [-6.62, 1.75, 15.55], [-4.73, 2.82, 18.24], [-6.62, 4.52, 18.5], [-4.73, 2.23, 20.73], [-6.62, 0.53, 21.0], [-4.73, 4.04, 23.69], [-6.62, 2.34, 23.96], [-4.73, 0.05, 26.18], [-6.62, 1.75, 26.45], [-4.64, 2.95, 29.17], [-6.61, 0.03, 29.45], [-4.75, 2.26, 31.78], [-6.63, 0.53, 31.92], [-0.95, 2.82, 7.27], [-2.84, 4.54, 7.48], [-0.95, 2.26, 9.74], [-2.84, 0.55, 9.96], [-0.95, 4.04, 12.78], [-2.84, 2.34, 13.05], [-0.95, 0.05, 15.28], [-2.84, 1.75, 15.55], [-0.95, 2.82, 18.24], [-2.84, 4.52, 18.5], [-0.95, 2.23, 20.73], [-2.84, 0.53, 21.0], [-0.95, 4.04, 23.69], [-2.84, 2.34, 23.96], [-0.95, 0.05, 26.18], [-2.84, 1.75, 26.45], [-0.93, 2.94, 29.3], [-2.8, 0.05, 29.49], [-0.93, 2.28, 31.98], [-2.85, 0.55, 32.19], [-16.09, 2.82, 7.27], [-17.98, 4.54, 7.48], [-16.09, 2.26, 9.74], [-17.98, 0.55, 9.96], [-16.09, 4.04, 12.78], [-17.98, 2.34, 13.05], [-16.09, 0.05, 15.28], [-17.98, 1.75, 15.55], [-16.09, 2.82, 18.24], [-17.98, 4.52, 18.5], [-16.09, 2.23, 20.73], [-17.98, 0.53, 21.0], [-16.09, 4.04, 23.69], [-17.98, 2.34, 23.96], [-16.09, 0.05, 26.18], [-17.98, 1.75, 26.45], [-16.16, 2.95, 29.16], [-17.99, 0.05, 29.49], [-16.04, 2.26, 31.78], [-17.94, 0.55, 32.18], [-10.39, 3.13, 56.73], [-8.03, 0.85, 56.58], [-10.39, 0.85, 54.16], [-8.03, 3.14, 54.18], [-10.39, 3.13, 54.24], [-8.02, 0.85, 51.83], [-10.39, 3.14, 51.44], [-8.02, 0.85, 48.59], [-10.39, 3.13, 48.2], [-8.02, 3.13, 45.85], [-10.39, 0.85, 45.86], [-8.02, 0.85, 45.86], [-10.39, 3.14, 43.51], [-8.02, 0.85, 43.12], [-10.39, 3.14, 40.28], [-8.02, 0.85, 39.88], [-10.39, 0.85, 37.56], [-8.05, 3.13, 37.59], [-10.39, 3.14, 37.86], [-8.06, 0.85, 35.23], [-5.77, 3.17, 34.45], [-5.66, 3.13, 56.73], [-3.3, 0.85, 56.58], [-5.66, 0.85, 54.16], [-3.29, 3.14, 54.18], [-5.66, 3.13, 54.24], [-3.29, 0.85, 51.83], [-5.66, 3.14, 51.44], [-3.29, 0.85, 48.59], [-5.66, 3.13, 48.2], [-3.29, 3.13, 45.85], [-5.66, 0.85, 45.86], [-3.29, 0.85, 45.86], [-5.66, 3.14, 43.51], [-3.29, 0.85, 43.12], [-5.66, 3.14, 40.28], [-3.29, 0.85, 39.88], [-5.71, 0.85, 37.56], [-3.35, 3.13, 37.56], [-5.67, 3.14, 37.83], [-3.37, 0.85, 35.21], [-0.93, 3.13, 34.9], [-0.93, 3.13, 56.73], [-17.49, 0.85, 56.58], [-0.93, 0.85, 54.16], [-17.49, 3.14, 54.18], [-0.93, 3.13, 54.24], [-17.49, 0.85, 51.83], [-0.93, 3.14, 51.44], [-17.49, 0.85, 48.59], [-0.93, 3.13, 48.2], [-17.49, 3.13, 45.85], [-0.93, 0.85, 45.86], [-17.49, 0.85, 45.86], [-0.93, 3.14, 43.51], [-17.49, 0.85, 43.12], [-0.93, 3.14, 40.28], [-17.49, 0.85, 39.88], [-0.93, 0.85, 37.56], [-17.43, 3.13, 37.55], [-0.93, 3.13, 37.44], [-17.42, 0.85, 35.21], [-15.02, 3.17, 34.45], [-15.12, 3.13, 56.73], [-12.76, 0.85, 56.58], [-15.12, 0.85, 54.16], [-12.76, 3.14, 54.18], [-15.12, 3.13, 54.24], [-12.76, 0.85, 51.83], [-15.12, 3.14, 51.44], [-12.76, 0.85, 48.59], [-15.12, 3.13, 48.2], [-12.75, 3.13, 45.85], [-15.12, 0.85, 45.86], [-12.76, 0.85, 45.86], [-15.12, 3.14, 43.51], [-12.76, 0.85, 43.12], [-15.12, 3.14, 40.28], [-12.76, 0.85, 39.88], [-15.07, 0.85, 37.56], [-12.73, 3.14, 37.59], [-15.11, 3.14, 37.83], [-12.72, 0.85, 35.23], [-10.39, 3.14, 34.34]], "relaxed_positions_A": [[-12.31, 2.82, 7.27], [-14.2, 4.54, 7.48], [-12.3, 2.26, 9.74], [-14.2, 0.55, 9.96], [-12.3, 4.04, 12.78], [-14.2, 2.34, 13.05], [-12.3, 0.05, 15.28], [-14.2, 1.75, 15.55], [-12.3, 2.82, 18.24], [-14.2, 4.52, 18.5], [-12.3, 2.23, 20.73], [-14.2, 0.53, 21.0], [-12.3, 4.04, 23.69], [-14.2, 2.34, 23.96], [-12.3, 0.05, 26.18], [-14.2, 1.75, 26.45], [-12.34, 2.89, 29.15], [-14.19, 0.04, 29.44], [-12.27, 2.27, 31.7], [-14.17, 0.56, 31.96], [-8.52, 2.82, 7.27], [-10.41, 4.54, 7.48], [-8.52, 2.26, 9.74], [-10.41, 0.55, 9.96], [-8.52, 4.04, 12.78], [-10.41, 2.34, 13.05], [-8.52, 0.05, 15.28], [-10.41, 1.75, 15.55], [-8.52, 2.82, 18.24], [-10.41, 4.52, 18.5], [-8.52, 2.23, 20.73], [-10.41, 0.53, 21.0], [-8.52, 4.04, 23.69], [-10.41, 2.34, 23.96], [-8.52, 0.05, 26.18], [-10.41, 1.75, 26.45], [-8.46, 2.89, 29.15], [-10.4, 0.01, 29.41], [-8.54, 2.27, 31.7], [-10.4, 0.55, 31.84], [-4.74, 2.82, 7.27], [-6.63, 4.54, 7.48], [-4.73, 2.26, 9.74], [-6.63, 0.55, 9.96], [-4.73, 4.04, 12.78], [-6.62, 2.34, 13.05], [-4.73, 0.05, 15.28], [-6.62, 1.75, 15.55], [-4.73, 2.82, 18.24], [-6.62, 4.52, 18.5], [-4.73, 2.23, 20.73], [-6.62, 0.53, 21.0], [-4.73, 4.04, 23.69], [-6.62, 2.34, 23.96], [-4.73, 0.05, 26.18], [-6.62, 1.75, 26.45], [-4.65, 2.95, 29.22], [-6.61, 0.04, 29.44], [-4.76, 2.32, 31.82], [-6.64, 0.56, 31.97], [-0.95, 2.82, 7.27], [-2.84, 4.54, 7.48], [-0.95, 2.26, 9.74], [-2.84, 0.55, 9.96], [-0.95, 4.04, 12.78], [-2.84, 2.34, 13.05], [-0.95, 0.05, 15.28], [-2.84, 1.75, 15.55], [-0.95, 2.82, 18.24], [-2.84, 4.52, 18.5], [-0.95, 2.23, 20.73], [-2.84, 0.53, 21.0], [-0.95, 4.04, 23.69], [-2.84, 2.34, 23.96], [-0.95, 0.05, 26.18], [-2.84, 1.75, 26.45], [-0.94, 2.96, 29.32], [-2.82, 0.07, 29.44], [-0.94, 2.39, 32.0], [-2.84, 0.63, 32.2], [-16.09, 2.82, 7.27], [-17.98, 4.54, 7.48], [-16.09, 2.26, 9.74], [-17.98, 0.55, 9.96], [-16.09, 4.04, 12.78], [-17.98, 2.34, 13.05], [-16.09, 0.05, 15.28], [-17.98, 1.75, 15.55], [-16.09, 2.82, 18.24], [-17.98, 4.52, 18.5], [-16.09, 2.23, 20.73], [-17.98, 0.53, 21.0], [-16.09, 4.04, 23.69], [-17.98, 2.34, 23.96], [-16.09, 0.05, 26.18], [-17.98, 1.75, 26.45], [-16.16, 2.95, 29.22], [-17.99, 0.07, 29.44], [-16.04, 2.32, 31.82], [-17.96, 0.63, 32.2], [-10.39, 3.11, 56.7], [-8.03, 0.83, 56.54], [-10.39, 0.83, 54.13], [-8.03, 3.11, 54.15], [-10.39, 3.11, 54.21], [-8.03, 0.83, 51.8], [-10.39, 3.11, 51.41], [-8.03, 0.83, 48.56], [-10.39, 3.11, 48.17], [-8.02, 3.11, 45.82], [-10.39, 0.83, 45.83], [-8.03, 0.83, 45.83], [-10.39, 3.11, 43.48], [-8.03, 0.83, 43.09], [-10.39, 3.11, 40.24], [-8.03, 0.83, 39.85], [-10.39, 0.83, 37.53], [-8.06, 3.12, 37.56], [-10.39, 3.12, 37.8], [-8.06, 0.83, 35.16], [-5.73, 3.14, 34.55], [-5.66, 3.11, 56.7], [-3.3, 0.83, 56.54], [-5.66, 0.83, 54.13], [-3.3, 3.11, 54.15], [-5.66, 3.11, 54.21], [-3.29, 0.83, 51.8], [-5.66, 3.11, 51.41], [-3.29, 0.83, 48.56], [-5.66, 3.11, 48.17], [-3.29, 3.11, 45.82], [-5.66, 0.83, 45.83], [-3.29, 0.83, 45.83], [-5.66, 3.11, 43.48], [-3.29, 0.83, 43.09], [-5.66, 3.11, 40.24], [-3.29, 0.83, 39.85], [-5.72, 0.83, 37.54], [-3.35, 3.11, 37.54], [-5.67, 3.12, 37.7], [-3.35, 0.82, 35.2], [-0.93, 3.09, 34.92], [-0.93, 3.11, 56.7], [-17.49, 0.83, 56.54], [-0.93, 0.83, 54.13], [-17.49, 3.11, 54.15], [-0.93, 3.11, 54.21], [-17.49, 0.83, 51.8], [-0.93, 3.11, 51.41], [-17.49, 0.83, 48.56], [-0.93, 3.11, 48.17], [-17.49, 3.11, 45.82], [-0.93, 0.83, 45.83], [-17.49, 0.83, 45.83], [-0.93, 3.11, 43.48], [-17.49, 0.83, 43.09], [-0.93, 3.11, 40.24], [-17.49, 0.83, 39.85], [-0.93, 0.82, 37.54], [-17.43, 3.11, 37.54], [-0.93, 3.11, 37.4], [-17.44, 0.82, 35.2], [-15.05, 3.15, 34.54], [-15.13, 3.11, 56.7], [-12.76, 0.83, 56.54], [-15.12, 0.83, 54.13], [-12.76, 3.11, 54.15], [-15.12, 3.11, 54.21], [-12.76, 0.83, 51.8], [-15.12, 3.11, 51.41], [-12.76, 0.83, 48.56], [-15.12, 3.11, 48.17], [-12.76, 3.11, 45.82], [-15.12, 0.83, 45.83], [-12.76, 0.83, 45.83], [-15.12, 3.11, 43.48], [-12.76, 0.83, 43.09], [-15.12, 3.11, 40.24], [-12.76, 0.83, 39.85], [-15.07, 0.83, 37.54], [-12.72, 3.12, 37.56], [-15.11, 3.12, 37.71], [-12.72, 0.83, 35.16], [-10.39, 3.12, 34.3]], "largest_force_eV_per_A": 0.043}, "notes_on_the_results": {"warnings": ["The calculated cell of GeSe differs in shape from its measured one by over 5%, so the fit and the strains may not be the real crystal's."]}, "run_times": ["structure search with the learned potential PET-MAD and D3 (184 atoms): 239 s on 16 vCPUs (AMD EPYC).", "r²SCAN+rVV10 potentials and edges of a bulk crystal in our DFT code, 2 runs (7 to 8 atoms): 7 to 9 s each on 16 vCPUs (AMD EPYC, Intel Xeon).", "HSE06 band edges of a bulk crystal in our DFT code, 2 runs (7 to 8 atoms): 7 to 10 s each on 16 vCPUs (AMD EPYC).", "r²SCAN+rVV10 relaxation of a slab in our DFT code, 3 runs (84 to 184 atoms): 102 to 3,218 s each on 16 vCPUs (AMD EPYC, Intel Xeon).", "r²SCAN+rVV10 single point of a slab in our DFT code (184 atoms): 718 s on 60 vCPUs (Intel Xeon).", "r²SCAN+rVV10 single point of a slab in our DFT code, 2 runs (84 to 100 atoms): 95 to 124 s each on 16 vCPUs (AMD EPYC)."]}